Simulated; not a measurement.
{"formula": "Sr3(BH4)3(BO3)", "space_group": "Cmc2_1", "property": "electric field gradients and quadrupole couplings", "method": {"name": "r²SCAN", "program": "dft", "known_error": "In our tests on 74 crystals, 83 quadrupole couplings of various elements lay typically 10% from the measured ones, and within 25% four times in five, though small ones can be far off."}, "notes": ["The gradients are for atoms at rest. Vzz is the tensor's principal value of largest size. A coupling is the size of eQVzz/h, for the isotope's tabulated quadrupole moment Q (Stone, IAEA, INDC(NDS)-0833, 2021). A site's number counts its element's sites in the structure's order.", "Our tests had no ²H. Where water or a CH₃, NH₃ or NH₄ group turns, a measured coupling is an average, and can be far smaller.", "The remaining notes are on the crystal's structure and ground state.", "The gap in r²SCAN is typically 20 to 30% too narrow, by our tests."], "caution": "Some of these results are doubtful; see the notes after them.", "structure": {"cell": {"a": 9.384, "b": 8.397, "c": 12.416}, "sites": [["Sr", "4a", 0, 0.0679, 0], ["Sr", "8b", 0.2331, 0.2225, 0.2673], ["H", "4a", 0, 0.3632, 0.7953], ["H", "4a", 0, 0.407, 0.3294], ["H", "8b", 0.1041, 0.4868, 0.1979], ["H", "8b", 0.1249, 0.2325, 0.4575], ["H", "8b", 0.1682, 0.3279, 0.9771], ["H", "8b", 0.1904, 0.1249, 0.5912], ["H", "8b", 0.2403, 0.3518, 0.5608], ["B", "4a", 0, 0.0022, 0.2747], ["B", "4a", 0, 0.4971, 0.7556], ["B", "8b", 0.2233, 0.2205, 0.521], ["O", "4a", 0, 0.1159, 0.1943], ["O", "8b", 0.127, 0.0452, 0.8204]], "relaxed_in": "r²SCAN", "starting_structure": "a guess, made by putting other elements into another crystal's structure, and relaxing or resizing it with learned potentials"}, "values": {"sites": {"Sr1": {"Vzz_1e21_V_per_m2": -13.4, "asymmetry": 0.6, "isotope": "87Sr", "quadrupole_coupling_size_MHz": 99.1, "highest_NQR_line_MHz": 16.0}, "Sr2": {"Vzz_1e21_V_per_m2": -12.2, "asymmetry": 0.32, "isotope": "87Sr", "quadrupole_coupling_size_MHz": 89.9, "highest_NQR_line_MHz": 14.9}, "H1": {"Vzz_1e21_V_per_m2": 1.72, "asymmetry": 0.17, "isotope": "2H", "quadrupole_coupling_size_MHz": 0.119, "highest_NQR_line_MHz": 0.095}, "H2": {"Vzz_1e21_V_per_m2": 1.79, "asymmetry": 0.05, "isotope": "2H", "quadrupole_coupling_size_MHz": 0.124, "highest_NQR_line_MHz": 0.094}, "H3": {"Vzz_1e21_V_per_m2": 1.8, "asymmetry": 0.09, "isotope": "2H", "quadrupole_coupling_size_MHz": 0.124, "highest_NQR_line_MHz": 0.096}, "H4": {"Vzz_1e21_V_per_m2": 1.83, "asymmetry": 0.09, "isotope": "2H", "quadrupole_coupling_size_MHz": 0.127, "highest_NQR_line_MHz": 0.098}, "H5": {"Vzz_1e21_V_per_m2": 1.75, "asymmetry": 0.05, "isotope": "2H", "quadrupole_coupling_size_MHz": 0.121, "highest_NQR_line_MHz": 0.092}, "H6": {"Vzz_1e21_V_per_m2": 1.76, "asymmetry": 0.17, "isotope": "2H", "quadrupole_coupling_size_MHz": 0.122, "highest_NQR_line_MHz": 0.096}, "H7": {"Vzz_1e21_V_per_m2": 1.8, "asymmetry": 0.09, "isotope": "2H", "quadrupole_coupling_size_MHz": 0.124, "highest_NQR_line_MHz": 0.096}, "B1": {"Vzz_1e21_V_per_m2": 2.65, "asymmetry": 0.01, "Vzz_axis": "at 87° to its shortest bond (to O)", "isotope": "11B", "quadrupole_coupling_size_MHz": 2.6, "highest_NQR_line_MHz": 1.3}, "B2": {"Vzz_1e21_V_per_m2": 0.198, "asymmetry": 0.92, "Vzz_axis": "towards a neighbouring H", "isotope": "11B", "quadrupole_coupling_size_MHz": 0.194, "highest_NQR_line_MHz": 0.11}, "B3": {"Vzz_1e21_V_per_m2": 0.147, "asymmetry": 0.49, "Vzz_axis": "at 79° to the line to its nearest atom, an H", "isotope": "11B", "quadrupole_coupling_size_MHz": 0.144, "highest_NQR_line_MHz": 0.075}, "O1": {"Vzz_1e21_V_per_m2": -5.72, "asymmetry": 0.65, "isotope": "17O", "quadrupole_coupling_size_MHz": 3.54, "highest_NQR_line_MHz": 0.993}, "O2": {"Vzz_1e21_V_per_m2": -5.58, "asymmetry": 0.67, "isotope": "17O", "quadrupole_coupling_size_MHz": 3.45, "highest_NQR_line_MHz": 0.966}}}, "ground_state": {"method": "r²SCAN", "program": "dft", "energy_above_hull_meV_per_atom": 0, "magnetic_order": "none"}, "notes_on_the_results": {"notes": ["By Löwdin's projections, B1's p orbital along the axis of Vzz holds 0.56 electrons, and the two across it 0.65 each on average; B2's p orbital along the axis of Vzz holds 0.90 electrons, and the two across it 0.93 each on average; B3's p orbital along the axis of Vzz holds 0.92 electrons, and the two across it 0.92 each on average. These counts move charge from anions to cations, so they compare only between sites with like neighbours, and to about 0.03 electron. In our tests an imbalance of under 0.2 electron followed the gradient poorly.", "Where the asymmetry is near 1, Vzz's sign and axis say little."]}, "run_times": {"this_property": ["r²SCAN single point with electric field gradients (44 atoms, 96 k-points): 12 s on 16 vCPUs (AMD EPYC).", "r²SCAN single point (44 atoms, 96 k-points): 21 s on 16 vCPUs (AMD EPYC).", "Together these used 8.8 vCPU-minutes."]}}